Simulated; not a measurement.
{"formula": "BaCu2P2Se6", "space_group": "P-1", "property": "band gap", "method": {"name": "HSE06, without phonons or spin–orbit coupling, but for the values that name the coupling", "program": "dft", "known_error": "In our tests on 80 compounds of Cu or Ag, HSE06 missed the measured gap by 0.35 eV on average, and was usually too narrow."}, "notes": ["Coordinates of k are in the reciprocal axes of the conventional cell."], "structure": {"cell": {"a": 6.338, "b": 6.912, "c": 7.337, "alpha": 101.7, "beta": 106.45, "gamma": 105.33}, "sites": [["Ba", "1a", 0, 0, 0], ["Cu", "2i", 0.1659, 0.9255, 0.5514], ["P", "2i", 0.111, 0.4696, 0.6348], ["Se", "2i", 0.1386, 0.6731, 0.2402], ["Se", "2i", 0.2857, 0.2625, 0.5156], ["Se", "2i", 0.3554, 0.7975, 0.8164]], "relaxed_in": "r²SCAN+rVV10", "starting_structure": "a calculated one from the Alexandria database"}, "values": {"band_gap_eV": 2.0, "gap_type": "indirect", "valence_top_at": "zone-boundary point k = (0.5, 0, −0.5)", "conduction_bottom_at": "zone-boundary point k = (0, 0, 0.5)", "least_direct_gap_eV": 2.18, "least_direct_gap_at": "zone-boundary point k = (0, 0.5, 0)", "band_gap_with_spin_orbit_eV": 1.99}, "ground_state": {"method": "r²SCAN+rVV10", "program": "dft", "energy_above_hull_meV_per_atom": 107, "band_gap_eV": 1.34, "magnetic_order": "none"}, "notes_on_the_results": {"notes": ["The gap with spin–orbit coupling is HSE06's, less the 0.01 eV that the coupling takes from the gap in r²SCAN on this structure."]}, "run_times": {"this_property": ["HSE06 single point with band energies (11 atoms, 75 k-points, bands at 9 k-points): 31 s on 32 vCPUs (AMD EPYC).", "r²SCAN single point (11 atoms, 36 k-points): 11 s on 4 vCPUs (AMD EPYC).", "r²SCAN single point (11 atoms, 150 k-points): 10 s on 16 vCPUs (AMD EPYC).", "r²SCAN single point with band energies, 2 runs (11 atoms, 36 k-points): 11 s (bands at 66 k-points) and 19 s (bands at 156 k-points) on 16 vCPUs (AMD EPYC).", "r²SCAN single point with band energies (11 atoms, 36 k-points, bands at 15 k-points): 14 s on 4 vCPUs (AMD EPYC).", "r²SCAN+SOC single point with band energies (11 atoms, 36 k-points, with a search for the band edges over many further k-points): 14 s on 16 vCPUs (AMD EPYC).", "Together these used 33 vCPU-minutes.", "Of these, the runs added for a study of the band edges with spin–orbit coupling (methods run: r²SCAN, r²SCAN+SOC) used 16 vCPU-minutes.", "A calculation may also rest on runs that weren't added for it."]}}